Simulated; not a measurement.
{"formula": "SnSbO2Br", "space_group": "Cmcm", "property": "band gap", "method": {"name": "HSE06, without phonons or spin–orbit coupling, but for the values that name the coupling", "program": "dft", "known_error": "In our tests on 31 oxides and halides of Zn, Cd, Ga, In, Ge, Sn or Sb, HSE06's gap was nearly always narrower than the measured one, by 0.55 eV on average."}, "notes": ["HSE06's band edges were sought on its k-mesh, at points where the ground state's bands lie at or near their edges, and where its own levels pointed to a narrower gap. So a place that symmetry doesn't fix is usually taken from those bands, and is only rough.", "The change that spin–orbit coupling makes to the gap is from HSE06 made self-consistent with it.", "Coordinates of k are in the reciprocal axes of the conventional cell."], "values": {"band_gap_eV": 2.24, "gap_type": "indirect", "valence_top_at": "near k = (0.59, 0, 0.44)", "conduction_bottom_at": "Γ", "least_direct_gap_eV": 2.64, "least_direct_gap_at": "Γ", "band_gap_with_spin_orbit_eV": 2.21, "least_direct_gap_with_spin_orbit_eV": 2.61}, "structure": {"cell": {"a": 5.561, "b": 12.684, "c": 5.471}, "sites": [["Sn", "4c", 0, 0.1035, 0.25], ["Sb", "4c", 0, 0.4195, 0.25], ["O", "8e", 0.2678, 0, 0], ["Br", "4c", 0, 0.7558, 0.25]], "relaxed_in": "r²SCAN", "starting_structure": "a calculated one from the Alexandria database"}, "ground_state": {"method": "r²SCAN", "program": "dft", "energy_above_hull_meV_per_atom": 81, "band_gap_eV": 1.8, "band_gap_with_spin_orbit_eV": 1.76, "magnetic_order": "none"}, "run_times": {"this_property": ["HSE06 single point with band energies, 2 runs (10 atoms): 14 s (3×3×3 k-mesh, bands at 1 k-point) and 20 s (48 k-points, bands at 6 k-points) on 16 vCPUs (Intel Xeon).", "HSE06+SOC single point with band energies (10 atoms, 3×3×3 k-mesh, bands at 1 k-point): 60 s on 16 vCPUs (Intel Xeon).", "Together these used 25 vCPU-minutes."]}}